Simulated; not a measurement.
{"material": "amorphous Nb₀.₇Si₀.₃O₂.₃₅ on Ge₇Sn", "family": "amorphous insulators on silicon, germanium and other cubic channels", "design": {"channel": "Ge7Sn", "host": "Nb", "guest": "Si", "share": 0.3, "nitrogen": 0}, "what": "one periodic stack of amorphous Nb₀.₇Si₀.₃O₂.₃₅ and Ge₇Sn(001), with two interfaces", "formula": "Nb28Sn12Ge76O110Si12", "method": "A stack is periodic, with two abrupt interfaces on Ge₇Sn(001), and has no native oxide, interlayer, hydrogen or fixed charge. The insulator has just enough extra anions to take the electrons of the faces' cut bonds. The channel is an unstrained, ordered cell of eight atoms, and not a random alloy. The insulator was melted and quenched between the faces by the learned potential PET-MAD, with every mass set to 25 u, under restraints that keep the channel whole, its back bonds free of anions, the anions apart and the film unpolarised. Then r²SCAN relaxed it for up to about eight steps at one k-point, with the channel's inner planes held, and lined up the two sides by the potentials at their atoms. The insulator's edges are medians over 6 cells of the glass alone, which PET-MAD quenched and r²SCAN relaxed. They are from PBE0 with 1/ε∞ of exact exchange, in one snapshot of PET-MAD's zero-point and 300 K vibrations. The channel's edges are HSE06's at r²SCAN's lattice, with the valence edge raised as spin–orbit coupling raises r²SCAN's. The code is our DFT code, but for the channel's lattice and spin–orbit shift and the glass's ε∞, which are VASP's.", "check_against_measurements": {"summary": "This method failed its check, against internal photoemission from one group on 12 channels and photoemission from seven groups on silicon. Between channels, a change in the insulator's conduction edge over the channel's valence edge was 0.68 eV off (root mean square), where 0.5 was allowed and predicting no change gives 0.70. A change of insulator was 0.69 eV off for electrons, against 0.64, and 0.87 for holes, against 0.92. Without silica, both were about twice as far off as predicting no change. Against internal photoemission, the conduction edges of insulators other than silica lay 0.5 eV too low on silicon, on average, and 0.5 eV too high on germanium. Barriers for holes were 0.7 eV too high on average, and Al₂O₃'s and HfO₂'s on silicon 0.9 to 2.3 eV too high. Nine of the alloy channels weren't compared, SiGe among them. The channel's gap, which the barrier for electrons subtracts, is unchecked, as are the density, the permittivity and the bonds.", "properties": {}}, "caveats": ["The potential feels no long-range field, and it sets where the ions near the interface end up, and so the interface's dipole. Melting eight pairs again in r²SCAN moved their mean barriers by up to 0.7 eV, and the standard errors leave that out.", "A stack has a gap if r²SCAN gives it over 0.3 eV at its one k-point. The others are averaged in, and the mean is unsound if they are the majority.", "By our own rule, a cell is partly crystallised if its cations' strongest Bragg peak is over half a perfect crystal's. Glassy ones have 0.15 to 0.4 of it, and some lie between.", "The hybrid's gaps of these glasses can miss those of real films by about 2 eV either way. Silica's is 9.9 eV against a measured 8.9 (Afanas'ev and Stesmans, 2000)."], "caution": "Some of these results are doubtful; see the notes after them.", "this_stack": {"electron_barrier_ev": 1.517, "hole_barrier_ev": 4.178, "r2scan_gap_at_one_k_point_ev": 0.292}, "mean_of_all_stacks": {"electron_barrier_ev": 1.64, "hole_barrier_ev": 4.055, "percent_with_a_gap": 70.0}, "partly_crystallised": false, "strongest_bragg_peak_of_the_cations": 0.188, "mean_atom_of_the_channel_faces": {"bonds_to_insulator_anions": 2.125, "bonds_to_insulator_cations": 0.0, "bonds_along_the_face": 0.0, "share_with_under_four_bonds": 0.062}, "largest_force_left_ev_angstrom": 0.421, "quench_ps": 13.8, "structure_from_learned_potential": {"lattice_angstrom": [[11.592, 0.0, 0.0], [0.0, 11.592, 0.0], [0.0, 0.0, 37.043]], "sites_fractional": [["Ge", 0.0206, 0.077, 0.4045], ["Ge", 0.1965, 0.2968, 0.4106], ["Ge", 0.0527, 0.4994, 0.3957], ["Ge", 0.2094, 0.7416, 0.3989], ["Ge", 0.5285, 0.9995, 0.3844], ["Ge", 0.6529, 0.2295, 0.4149], ["Ge", 0.5194, 0.5086, 0.3859], ["Ge", 0.7258, 0.7172, 0.3901], ["Ge", 0.1483, 0.3837, 0.3486], ["Sn", 0.3584, 0.1406, 0.3623], ["Ge", 0.106, 0.8952, 0.3611], ["Sn", 0.3704, 0.645, 0.3548], ["Ge", 0.6282, 0.3516, 0.3545], ["Sn", 0.8562, 0.1653, 0.358], ["Ge", 0.6461, 0.8712, 0.348], ["Sn", 0.8883, 0.6053, 0.3576], ["Ge", 0.01, 0.2568, 0.3139], ["Ge", 0.2465, 0.9983, 0.3172], ["Ge", 0.0038, 0.7551, 0.3169], ["Ge", 0.2608, 0.5089, 0.311], ["Ge", 0.4962, 0.2421, 0.3141], ["Ge", 0.7637, 0.0073, 0.3132], ["Ge", 0.5078, 0.759, 0.3122], ["Ge", 0.7499, 0.489, 0.3152], ["Ge", 0.125, 0.125, 0.2751], ["Ge", 0.375, 0.375, 0.2751], ["Ge", 0.125, 0.625, 0.2751], ["Ge", 0.375, 0.875, 0.2751], ["Ge", 0.625, 0.125, 0.2751], ["Ge", 0.875, 0.375, 0.2751], ["Ge", 0.625, 0.625, 0.2751], ["Ge", 0.875, 0.875, 0.2751], ["Ge", 0.0041, 0.9959, 0.2373], ["Ge", 0.2459, 0.2541, 0.2373], ["Ge", 0.0041, 0.4959, 0.2373], ["Ge", 0.2459, 0.7541, 0.2373], ["Ge", 0.5041, 0.9959, 0.2373], ["Ge", 0.7459, 0.2541, 0.2373], ["Ge", 0.5041, 0.4959, 0.2373], ["Ge", 0.7459, 0.7541, 0.2373], ["Ge", 0.125, 0.375, 0.1969], ["Sn", 0.375, 0.125, 0.1969], ["Ge", 0.125, 0.875, 0.1969], ["Sn", 0.375, 0.625, 0.1969], ["Ge", 0.625, 0.375, 0.1969], ["Sn", 0.875, 0.125, 0.1969], ["Ge", 0.625, 0.875, 0.1969], ["Sn", 0.875, 0.625, 0.1969], ["Ge", 0.0041, 0.2541, 0.1565], ["Ge", 0.2459, 0.9959, 0.1565], ["Ge", 0.0041, 0.7541, 0.1565], ["Ge", 0.2459, 0.4959, 0.1565], ["Ge", 0.5041, 0.2541, 0.1565], ["Ge", 0.7459, 0.9959, 0.1565], ["Ge", 0.5041, 0.7541, 0.1565], ["Ge", 0.7459, 0.4959, 0.1565], ["Ge", 0.125, 0.125, 0.1186], ["Ge", 0.375, 0.375, 0.1186], ["Ge", 0.125, 0.625, 0.1186], ["Ge", 0.375, 0.875, 0.1186], ["Ge", 0.625, 0.125, 0.1186], ["Ge", 0.875, 0.375, 0.1186], ["Ge", 0.625, 0.625, 0.1186], ["Ge", 0.875, 0.875, 0.1186], ["Ge", 0.9972, 0.0024, 0.0822], ["Ge", 0.2459, 0.2586, 0.0793], ["Ge", 0.0011, 0.4965, 0.0805], ["Ge", 0.2438, 0.7601, 0.0805], ["Ge", 0.4992, 0.9985, 0.0807], ["Ge", 0.7413, 0.2573, 0.0803], ["Ge", 0.4984, 0.4958, 0.08], ["Ge", 0.7501, 0.7521, 0.0805], ["Ge", 0.1232, 0.3823, 0.0394], ["Sn", 0.3638, 0.1197, 0.0381], ["Ge", 0.1197, 0.8906, 0.0428], ["Sn", 0.3587, 0.6177, 0.0403], ["Ge", 0.6078, 0.3626, 0.0392], ["Sn", 0.8681, 0.1257, 0.0409], ["Ge", 0.6231, 0.874, 0.0439], ["Sn", 0.8747, 0.6219, 0.0382], ["Ge", 0.0087, 0.2436, 0.0014], ["Ge", 0.2005, 0.0315, 0.9974], ["Ge", 0.0229, 0.7535, 0.0042], ["Ge", 0.192, 0.5413, 0.9951], ["Ge", 0.5133, 0.216, 0.9943], ["Ge", 0.7192, 0.0108, 0.0029], ["Ge", 0.497, 0.7568, 0.0064], ["Ge", 0.7074, 0.5105, 0.0039], ["O", 0.3236, 0.793, 0.9103], ["O", 0.1055, 0.1423, 0.9812], ["O", 0.9627, 0.8482, 0.683], ["Nb", 0.3122, 0.4872, 0.8098], ["Nb", 0.2613, 0.904, 0.7357], ["O", 0.0776, 0.3838, 0.4276], ["Nb", 0.4509, 0.1503, 0.9027], ["Nb", 0.4345, 0.3611, 0.4672], ["O", 0.82, 0.0424, 0.6552], ["Nb", 0.8957, 0.2453, 0.5427], ["O", 0.8072, 0.8471, 0.7386], ["Si", 0.8764, 0.1964, 0.4667], ["O", 0.8178, 0.149, 0.869], ["O", 0.9318, 0.2669, 0.6853], ["Nb", 0.2134, 0.2962, 0.8771], ["O", 0.9309, 0.3074, 0.9635], ["O", 0.959, 0.3467, 0.569], ["O", 0.6457, 0.9819, 0.7009], ["Si", 0.5868, 0.9378, 0.5095], ["O", 0.7429, 0.739, 0.5657], ["O", 0.4606, 0.4607, 0.428], ["O", 0.5132, 0.7659, 0.9558], ["O", 0.1224, 0.8611, 0.7641], ["Nb", 0.7135, 0.268, 0.8544], ["O", 0.3314, 0.3868, 0.9011], ["O", 0.7379, 0.2346, 0.7358], ["O", 0.774, 0.9564, 0.9622], ["O", 0.745, 0.735, 0.9487], ["Nb", 0.8144, 0.1816, 0.6901], ["Si", 0.4904, 0.7859, 0.7712], ["O", 0.6473, 0.4529, 0.7561], ["O", 0.2496, 0.9782, 0.9546], ["O", 0.9501, 0.5051, 0.8339], ["O", 0.7079, 0.4949, 0.9553], ["Nb", 0.0007, 0.5115, 0.7881], ["Si", 0.6042, 0.745, 0.5644], ["O", 0.8132, 0.1397, 0.5811], ["O", 0.6851, 0.8806, 0.4852], ["O", 0.408, 0.4865, 0.7711], ["O", 0.5805, 0.2229, 0.8827], ["O", 0.2837, 0.1666, 0.8961], ["O", 0.0974, 0.6719, 0.4973], ["O", 0.0512, 0.5127, 0.97], ["O", 0.0989, 0.377, 0.9062], ["Nb", 0.3819, 0.97, 0.8191], ["Nb", 0.8009, 0.9069, 0.692], ["O", 0.7657, 0.7461, 0.4349], ["O", 0.8693, 0.8694, 0.9046], ["O", 0.1536, 0.4679, 0.7868], ["O", 0.4638, 0.93, 0.4866], ["O", 0.2033, 0.7874, 0.5575], ["O", 0.4301, 0.0829, 0.8507], ["O", 0.5657, 0.7465, 0.606], ["O", 0.605, 0.0708, 0.5183], ["O", 0.8277, 0.1004, 0.4956], ["O", 0.4053, 0.9639, 0.7166], ["O", 0.8383, 0.7207, 0.5033], ["Nb", 0.1941, 0.7789, 0.5044], ["Si", 0.3396, 0.5116, 0.9212], ["O", 0.5116, 0.8899, 0.801], ["Nb", 0.967, 0.84, 0.865], ["Si", 0.8602, 0.7654, 0.5442], ["Nb", 0.4328, 0.8081, 0.4556], ["O", 0.2867, 0.4934, 0.9613], ["O", 0.8624, 0.7142, 0.8535], ["Nb", 0.8031, 0.5694, 0.8636], ["O", 0.4245, 0.4975, 0.4987], ["Nb", 0.5663, 0.5134, 0.7984], ["O", 0.9624, 0.7195, 0.5708], ["O", 0.4793, 0.8769, 0.4137], ["O", 0.5269, 0.6833, 0.4696], ["O", 0.7034, 0.2264, 0.6525], ["O", 0.0905, 0.7857, 0.8941], ["Nb", 0.7091, 0.1115, 0.6165], ["Si", 0.6076, 0.8408, 0.6355], ["O", 0.4668, 0.2855, 0.5159], ["O", 0.0735, 0.23, 0.8529], ["O", 0.6335, 0.3235, 0.8108], ["O", 0.27, 0.7882, 0.4461], ["O", 0.1577, 0.6917, 0.9902], ["O", 0.9946, 0.9986, 0.8574], ["Si", 0.4647, 0.6263, 0.5062], ["O", 0.6357, 0.9632, 0.6155], ["Nb", 0.5913, 0.2172, 0.5393], ["Nb", 0.3838, 0.8886, 0.9449], ["O", 0.2973, 0.8655, 0.8464], ["O", 0.7257, 0.8075, 0.6579], ["Si", 0.0444, 0.7865, 0.7902], ["O", 0.8669, 0.0475, 0.7217], ["Nb", 0.8556, 0.9781, 0.7708], ["O", 0.624, 0.1153, 0.9849], ["O", 0.1578, 0.1483, 0.4066], ["O", 0.8948, 0.4235, 0.7614], ["Si", 0.5274, 0.9073, 0.7043], ["Si", 0.8001, 0.8111, 0.4709], ["Nb", 0.618, 0.6271, 0.9391], ["O", 0.5412, 0.6702, 0.7898], ["O", 0.5042, 0.8519, 0.6645], ["O", 0.5981, 0.6194, 0.9961], ["O", 0.4616, 0.226, 0.9484], ["O", 0.7389, 0.0281, 0.7947], ["O", 0.6173, 0.616, 0.4008], ["O", 0.3582, 0.7204, 0.5066], ["O", 0.3524, 0.7897, 0.7641], ["O", 0.4713, 0.5572, 0.9254], ["O", 0.2227, 0.7862, 0.7003], ["Nb", 0.966, 0.9984, 0.5044], ["Si", 0.834, 0.8414, 0.9462], ["O", 0.2721, 0.3406, 0.8328], ["O", 0.094, 0.9266, 0.6202], ["O", 0.2969, 0.3007, 0.449], ["O", 0.545, 0.6402, 0.5417], ["O", 0.9861, 0.1146, 0.452], ["O", 0.765, 0.3932, 0.8769], ["O", 0.724, 0.2979, 0.5348], ["Nb", 0.9495, 0.1448, 0.8365], ["O", 0.6303, 0.0774, 0.4119], ["O", 0.4776, 0.002, 0.9211], ["O", 0.5651, 0.8652, 0.5457], ["O", 0.5571, 0.8071, 0.7339], ["O", 0.3928, 0.8799, 0.9967], ["O", 0.9706, 0.0889, 0.7898], ["O", 0.9009, 0.5408, 0.9074], ["O", 0.9203, 0.2989, 0.4927], ["O", 0.0933, 0.7584, 0.8306], ["O", 0.8969, 0.9027, 0.5402], ["O", 0.9558, 0.8171, 0.9666], ["Nb", 0.2281, 0.7314, 0.8697], ["O", 0.2529, 0.5932, 0.8973], ["O", 0.2787, 0.633, 0.8287], ["O", 0.9048, 0.8985, 0.4648], ["O", 0.2945, 0.0163, 0.7808], ["O", 0.7146, 0.539, 0.8211], ["O", 0.4627, 0.4821, 0.8362], ["O", 0.0018, 0.6657, 0.7721], ["Nb", 0.0927, 0.7885, 0.5939], ["Nb", 0.1137, 0.8683, 0.671], ["O", 0.1634, 0.9909, 0.6999], ["O", 0.1314, 0.7174, 0.6351], ["O", 0.9309, 0.8604, 0.8037], ["O", 0.117, 0.9235, 0.4983], ["O", 0.674, 0.6178, 0.8908], ["O", 0.1351, 0.6173, 0.4144], ["O", 0.5596, 0.2683, 0.4517], ["Nb", 0.7532, 0.3403, 0.7713], ["O", 0.7918, 0.2385, 0.4351], ["Nb", 0.981, 0.4332, 0.9343], ["O", 0.0114, 0.1184, 0.5354], ["O", 0.5787, 0.1842, 0.5883], ["O", 0.8406, 0.268, 0.8138]]}, "structure_after_r2scan": {"lattice_angstrom": [[11.592, 0.0, 0.0], [0.0, 11.592, 0.0], [0.0, 0.0, 37.043]], "sites_fractional": [["Ge", 0.9948, 0.0884, 0.4035], ["Ge", 0.1655, 0.3074, 0.4094], ["Ge", 0.0292, 0.5089, 0.3917], ["Ge", 0.1936, 0.7449, 0.3942], ["Ge", 0.5113, 0.9993, 0.382], ["Ge", 0.6077, 0.2187, 0.4184], ["Ge", 0.5237, 0.5003, 0.3858], ["Ge", 0.7132, 0.7235, 0.3885], ["Ge", 0.1337, 0.3916, 0.3476], ["Sn", 0.3511, 0.149, 0.3617], ["Ge", 0.0987, 0.9014, 0.3564], ["Sn", 0.3676, 0.6377, 0.3558], ["Ge", 0.6308, 0.3388, 0.3549], ["Sn", 0.8365, 0.1795, 0.3553], ["Ge", 0.6347, 0.8748, 0.3475], ["Sn", 0.87, 0.6128, 0.3541], ["Ge", 0.006, 0.2553, 0.3133], ["Ge", 0.2481, 0.0028, 0.316], ["Ge", 0.0006, 0.7538, 0.3154], ["Ge", 0.2577, 0.5065, 0.3104], ["Ge", 0.4934, 0.2409, 0.3133], ["Ge", 0.759, 0.0061, 0.313], ["Ge", 0.5032, 0.7549, 0.3119], ["Ge", 0.7386, 0.4829, 0.3133], ["Ge", 0.125, 0.125, 0.2751], ["Ge", 0.375, 0.375, 0.2751], ["Ge", 0.125, 0.625, 0.2751], ["Ge", 0.375, 0.875, 0.2751], ["Ge", 0.625, 0.125, 0.2751], ["Ge", 0.875, 0.375, 0.2751], ["Ge", 0.625, 0.625, 0.2751], ["Ge", 0.875, 0.875, 0.2751], ["Ge", 0.0041, 0.9959, 0.2373], ["Ge", 0.2459, 0.2541, 0.2373], ["Ge", 0.0041, 0.4959, 0.2373], ["Ge", 0.2459, 0.7541, 0.2373], ["Ge", 0.5041, 0.9959, 0.2373], ["Ge", 0.7459, 0.2541, 0.2373], ["Ge", 0.5041, 0.4959, 0.2373], ["Ge", 0.7459, 0.7541, 0.2373], ["Ge", 0.125, 0.375, 0.1969], ["Sn", 0.375, 0.125, 0.1969], ["Ge", 0.125, 0.875, 0.1969], ["Sn", 0.375, 0.625, 0.1969], ["Ge", 0.625, 0.375, 0.1969], ["Sn", 0.875, 0.125, 0.1969], ["Ge", 0.625, 0.875, 0.1969], ["Sn", 0.875, 0.625, 0.1969], ["Ge", 0.0041, 0.2541, 0.1565], ["Ge", 0.2459, 0.9959, 0.1565], ["Ge", 0.0041, 0.7541, 0.1565], ["Ge", 0.2459, 0.4959, 0.1565], ["Ge", 0.5041, 0.2541, 0.1565], ["Ge", 0.7459, 0.9959, 0.1565], ["Ge", 0.5041, 0.7541, 0.1565], ["Ge", 0.7459, 0.4959, 0.1565], ["Ge", 0.125, 0.125, 0.1186], ["Ge", 0.375, 0.375, 0.1186], ["Ge", 0.125, 0.625, 0.1186], ["Ge", 0.375, 0.875, 0.1186], ["Ge", 0.625, 0.125, 0.1186], ["Ge", 0.875, 0.375, 0.1186], ["Ge", 0.625, 0.625, 0.1186], ["Ge", 0.875, 0.875, 0.1186], ["Ge", 0.0, 0.9976, 0.0822], ["Ge", 0.2459, 0.259, 0.0785], ["Ge", 0.0026, 0.4945, 0.0806], ["Ge", 0.2491, 0.7559, 0.0801], ["Ge", 0.4991, 0.9973, 0.0803], ["Ge", 0.7439, 0.2533, 0.0811], ["Ge", 0.5052, 0.4919, 0.0793], ["Ge", 0.7496, 0.7521, 0.0807], ["Ge", 0.1232, 0.384, 0.0378], ["Sn", 0.3634, 0.1175, 0.0371], ["Ge", 0.1166, 0.8779, 0.0428], ["Sn", 0.3783, 0.6242, 0.0388], ["Ge", 0.617, 0.3567, 0.0385], ["Sn", 0.8713, 0.1242, 0.0413], ["Ge", 0.6296, 0.8782, 0.0428], ["Sn", 0.8733, 0.6186, 0.039], ["Ge", 0.01, 0.2416, 0.0022], ["Ge", 0.1942, 0.0233, 0.0003], ["Ge", 0.0248, 0.7372, 0.0036], ["Ge", 0.218, 0.5368, 0.9989], ["Ge", 0.5178, 0.2119, 0.9959], ["Ge", 0.7242, 0.0138, 0.0019], ["Ge", 0.4965, 0.7772, 0.0033], ["Ge", 0.7253, 0.4947, 0.0023], ["O", 0.3201, 0.7918, 0.9083], ["O", 0.1041, 0.1351, 0.9836], ["O", 0.9378, 0.8526, 0.6785], ["Nb", 0.2883, 0.4898, 0.8104], ["Nb", 0.2349, 0.9124, 0.7336], ["O", 0.0445, 0.3955, 0.4245], ["Nb", 0.4098, 0.1952, 0.905], ["Nb", 0.409, 0.3651, 0.4672], ["O", 0.7894, 0.045, 0.652], ["Nb", 0.8598, 0.2553, 0.5404], ["O", 0.7819, 0.8477, 0.7336], ["Si", 0.8426, 0.1987, 0.4655], ["O", 0.7795, 0.1431, 0.8643], ["O", 0.9012, 0.2668, 0.6803], ["Nb", 0.1624, 0.2989, 0.8805], ["O", 0.9303, 0.2901, 0.964], ["O", 0.9167, 0.3623, 0.5661], ["O", 0.6192, 0.9841, 0.6974], ["Si", 0.5554, 0.9464, 0.5057], ["O", 0.7124, 0.7653, 0.5622], ["O", 0.4681, 0.4487, 0.4283], ["O", 0.5124, 0.764, 0.9533], ["O", 0.0937, 0.8668, 0.76], ["Nb", 0.6811, 0.2694, 0.8519], ["O", 0.3324, 0.3653, 0.9018], ["O", 0.7133, 0.2406, 0.7332], ["O", 0.7769, 0.9478, 0.9626], ["O", 0.7445, 0.7256, 0.9505], ["Nb", 0.7838, 0.1831, 0.6875], ["Si", 0.4604, 0.7938, 0.7707], ["O", 0.6246, 0.459, 0.7549], ["O", 0.2218, 0.9608, 0.9558], ["O", 0.9304, 0.5075, 0.8279], ["O", 0.7618, 0.4724, 0.9551], ["Nb", 0.9842, 0.512, 0.7827], ["Si", 0.5735, 0.7582, 0.5603], ["O", 0.7799, 0.1457, 0.5792], ["O", 0.66, 0.887, 0.4847], ["O", 0.3868, 0.4779, 0.7719], ["O", 0.5438, 0.2347, 0.8796], ["O", 0.2399, 0.1729, 0.9003], ["O", 0.0653, 0.6954, 0.4917], ["O", 0.9964, 0.5209, 0.9726], ["O", 0.0691, 0.3817, 0.9104], ["Nb", 0.3483, 0.9823, 0.8188], ["Nb", 0.7757, 0.9092, 0.6874], ["O", 0.7482, 0.7589, 0.4331], ["O", 0.8669, 0.8545, 0.9052], ["O", 0.137, 0.4694, 0.7827], ["O", 0.4393, 0.9392, 0.4797], ["O", 0.1678, 0.8017, 0.5527], ["O", 0.3826, 0.102, 0.8481], ["O", 0.5346, 0.7531, 0.6021], ["O", 0.5711, 0.0786, 0.5159], ["O", 0.8013, 0.1043, 0.4957], ["O", 0.3801, 0.9691, 0.7138], ["O", 0.8135, 0.7285, 0.5019], ["Nb", 0.168, 0.7957, 0.4996], ["Si", 0.3367, 0.4964, 0.9198], ["O", 0.4775, 0.8985, 0.8004], ["Nb", 0.9499, 0.8328, 0.8621], ["Si", 0.8361, 0.7732, 0.5427], ["Nb", 0.4054, 0.8148, 0.4502], ["O", 0.2714, 0.4792, 0.9582], ["O", 0.8388, 0.7175, 0.8496], ["Nb", 0.7913, 0.5677, 0.8617], ["O", 0.3962, 0.5083, 0.495], ["Nb", 0.5418, 0.5191, 0.7978], ["O", 0.93, 0.7153, 0.57], ["O", 0.4492, 0.8705, 0.4065], ["O", 0.4988, 0.6903, 0.465], ["O", 0.671, 0.228, 0.6507], ["O", 0.0791, 0.7729, 0.8913], ["Nb", 0.6728, 0.1173, 0.6135], ["Si", 0.5775, 0.8438, 0.6327], ["O", 0.4246, 0.3008, 0.5186], ["O", 0.0389, 0.225, 0.8528], ["O", 0.6074, 0.3283, 0.8084], ["O", 0.2417, 0.7983, 0.4414], ["O", 0.1555, 0.6739, 0.9876], ["O", 0.9604, 0.9927, 0.8541], ["Si", 0.4371, 0.6369, 0.5021], ["O", 0.6008, 0.9681, 0.6133], ["Nb", 0.5529, 0.2254, 0.5364], ["Nb", 0.3636, 0.9037, 0.9417], ["O", 0.2704, 0.8703, 0.8461], ["O", 0.6984, 0.8107, 0.6535], ["Si", 0.0211, 0.788, 0.7868], ["O", 0.841, 0.0487, 0.7181], ["Nb", 0.8309, 0.9758, 0.767], ["O", 0.6249, 0.1124, 0.9822], ["O", 0.1311, 0.1573, 0.4058], ["O", 0.8731, 0.4239, 0.7573], ["Si", 0.5017, 0.9094, 0.7025], ["Si", 0.7758, 0.8204, 0.4701], ["Nb", 0.6069, 0.6312, 0.94], ["O", 0.5092, 0.6757, 0.7887], ["O", 0.4783, 0.8489, 0.6633], ["O", 0.6029, 0.5829, 0.9896], ["O", 0.4565, 0.2407, 0.9514], ["O", 0.7133, 0.0245, 0.7906], ["O", 0.611, 0.6166, 0.3997], ["O", 0.3298, 0.7297, 0.5023], ["O", 0.3242, 0.7943, 0.7602], ["O", 0.468, 0.5437, 0.9264], ["O", 0.196, 0.7937, 0.6971], ["Nb", 0.9479, 0.0091, 0.5033], ["Si", 0.8358, 0.831, 0.9474], ["O", 0.2278, 0.3648, 0.8391], ["O", 0.0619, 0.9328, 0.6167], ["O", 0.2707, 0.3172, 0.4458], ["O", 0.5209, 0.651, 0.537], ["O", 0.9581, 0.1249, 0.4512], ["O", 0.7447, 0.3907, 0.8735], ["O", 0.6863, 0.3049, 0.5327], ["Nb", 0.9154, 0.1409, 0.8339], ["O", 0.5994, 0.0625, 0.4163], ["O", 0.4298, 0.0327, 0.9195], ["O", 0.5245, 0.8746, 0.5416], ["O", 0.5313, 0.8152, 0.7339], ["O", 0.4036, 0.8993, 0.9919], ["O", 0.9432, 0.0884, 0.7873], ["O", 0.8978, 0.541, 0.8991], ["O", 0.8823, 0.3065, 0.4905], ["O", 0.0725, 0.7625, 0.8271], ["O", 0.8916, 0.9047, 0.5398], ["O", 0.9583, 0.8063, 0.9667], ["Nb", 0.2194, 0.7292, 0.8699], ["O", 0.2597, 0.5825, 0.8937], ["O", 0.2584, 0.6392, 0.8258], ["O", 0.8795, 0.9102, 0.4658], ["O", 0.2632, 0.019, 0.7781], ["O", 0.6897, 0.5405, 0.82], ["O", 0.4408, 0.4885, 0.8364], ["O", 0.9845, 0.6667, 0.7676], ["Nb", 0.0608, 0.7951, 0.5901], ["Nb", 0.0899, 0.8752, 0.6672], ["O", 0.1384, 0.9978, 0.6962], ["O", 0.1115, 0.7264, 0.6304], ["O", 0.9044, 0.8578, 0.7991], ["O", 0.1, 0.9446, 0.493], ["O", 0.6673, 0.61, 0.8924], ["O", 0.1147, 0.6253, 0.41], ["O", 0.5277, 0.2527, 0.4599], ["Nb", 0.7304, 0.3463, 0.7689], ["O", 0.7562, 0.2312, 0.4336], ["Nb", 0.9278, 0.4392, 0.94], ["O", 0.981, 0.1322, 0.5346], ["O", 0.5457, 0.1894, 0.5857], ["O", 0.812, 0.2669, 0.8107]]}, "definitions": "The barrier for holes is the channel's valence edge less the insulator's, and that for electrons is the insulator's conduction edge less the channel's. By our own rule, the glass's valence edge passes over one filled level for every 20 anions, which in oxides usually puts it 0.2 to 0.7 eV under the highest, and with nitrogen can put it further. Its conduction edge passes over up to as many empty levels that are spread over fewer than ten atoms.", "notes_on_the_results": {"caveats": ["The channel has next to no gap in this calculation, and any that the real one has would lower the barrier for electrons."]}, "run_times": ["r²SCAN and HSE06 on the channel's crystal in our DFT code (8 atoms): 55 s on 16 vCPUs (Intel Xeon).", "melt, quench and vibrations of the glass with PET-MAD, 6 runs (104 atoms): 1,826 to 2,383 s each on 4 vCPUs (AMD EPYC, Intel Xeon).", "r²SCAN relaxation of the glass in our DFT code, 6 runs (104 atoms): 190 to 416 s each on 16 vCPUs (AMD EPYC).", "levels of the glass in our DFT code, once with HSE06 and twice with dielectric-dependent PBE0, 6 runs (104 atoms): 345 to 528 s each on 16 vCPUs (AMD EPYC).", "melt and quench of the insulator on the channel with PET-MAD, 10 runs (238 atoms): 558 to 3,204 s each on 16 vCPUs (AMD EPYC, Intel Xeon).", "r²SCAN relaxation of the stack in our DFT code, 10 runs (238 atoms): 328 to 592 s each on 16 vCPUs (AMD EPYC, Intel Xeon)."]}